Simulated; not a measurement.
{"formula": "K2Cu3RuF12", "space_group": "C2", "property": "band gap", "method": {"name": "HSE06, without phonons or spin–orbit coupling", "program": "dft", "known_error": "In our tests on 44 magnetic insulators of 3d metals, HSE06 missed the measured gap, mostly an edge of absorption, by 0.7 eV on average, and was usually too wide."}, "notes": ["Whether the gap is direct is judged in the zone of the magnetic cell, which is twice as large as the crystal's primitive cell and folds its bands.", "Excitations within a partly filled d shell can absorb light far below this gap.", "The remaining notes are on the crystal's structure and ground state.", "r²SCAN can choose the wrong magnetic order, or give one to a crystal that really has none."], "caution": "The crystal's structure or ground state is in some doubt; see the notes after the results.", "structure": {"cell": {"a": 12.051, "b": 6.983, "c": 7.721, "beta": 121.19}, "sites": [["K", "4c", 0.0933, 0, 0.3058], ["Cu", "2a", 0, 0.5486, 0], ["Cu", "4c", 0.2478, 0.3065, 0.0014], ["Ru", "2b", 0, 0.5678, 0.5], ["F", "4c", 0.0843, 0.5765, 0.3458], ["F", "4c", 0.1154, 0.774, 0.6564], ["F", "4c", 0.1197, 0.7502, 0.0546], ["F", "4c", 0.1206, 0.3682, 0.6594], ["F", "4c", 0.1236, 0.3511, 0.0768], ["F", "4c", 0.1791, 0.0558, 0.9364]], "relaxed_in": "r²SCAN", "starting_structure": "a calculated one from the Alexandria database"}, "values": {"band_gap_eV": 2.55, "gap_type": "indirect, but nearly direct", "least_direct_gap_eV": 2.57}, "ground_state": {"method": "r²SCAN", "program": "dft", "energy_above_hull_meV_per_atom": 39, "band_gap_eV": 0.66, "magnetic_order": "antiferromagnetic", "kind_of_order_is_decided_in_this_method": false}, "notes_on_the_results": {"notes": ["The remaining notes are on the crystal's structure and ground state.", "The crystal's relaxation began in space group R-3m with 18 atoms in the primitive cell, and didn't keep that symmetry.", "The magnetic order is undecided, since the lowest states are too close to rank with confidence.", "The gap depends on the order: in r²SCAN and on the same k-points, another state, with a net moment of 3.0 μB per formula unit, has a gap that is 0.16 eV narrower.", "The magnetic order is in doubt, since the runs that ranked the orders may have filled the orbitals differently.", "The ground state leaves out spin–orbit coupling, which is strong on Ru, and can change or remove the moments, and with them the order and any gap."]}, "run_times": {"this_property": ["HSE06 single point with band energies (36 atoms, 18 k-points, bands at 8 k-points, spin-polarised): 2.3 min on 32 vCPUs (Intel Xeon)."]}}